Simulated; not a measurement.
{"formula": "V2O3", "space_group": "R-3c", "property": "the elastic constants, and the bulk, shear and Young's moduli", "method": {"name": "small strains, starting from the crystal as relaxed in PBEsol", "program": "our DFT code", "run_in": "PBEsol", "as_run": ["Our DFT code strained the relaxed crystal, in PBEsol."], "in_general": "The cell is strained slightly along each independent direction, its atoms are relaxed, and the elastic constants are read from the stresses, in the ground state's own method and magnetic order. The moduli are Hill's means for a dense polycrystal at 0 K. They say how a perfect crystal gives at first, and nothing of when it yields or breaks. Our DFT code, VASP or ABINIT gives the forces and stresses, and our own scripts fit the constants to them. Outside our DFT code they also relax the atoms, and they correct VASP's stress for its cutoff.", "caveats": ["The ground state's runs didn't search the filling of the open d or f shell, so a state of lower energy, perhaps with a gap, may have been missed."]}, "notes": ["Our DFT code strained the relaxed crystal, in PBEsol."], "structure": {"cell": {"a": 4.775, "c": 14.233}, "sites": [["V", "12c", 0, 0, 0.1603], ["O", "18e", 0.3256, 0, 0.25]], "relaxed_in": "PBEsol", "starting_structure": "a measured one from the Crystallography Open Database"}, "values": {"bulk_modulus_in_GPa": 255, "shear_modulus_in_GPa": 121, "Young's_modulus_in_GPa": 314}, "notes_on_the_results": {"notes": ["Elastic constants in GPa (atoms relaxed under strains of about 2%, x along a and y in the plane of a and b): C₁₁ = 367, C₁₂ = 163, C₁₃ = 205, C₃₃ = 433, C₄₄ = 166, C₁₄ = −17.1.", "A polycrystal, by Hill's mean: bulk modulus 255 GPa, shear modulus 121 GPa, Young's modulus 314 GPa, Poisson's ratio 0.29."]}, "run_times": {"this_calculation": ["Our DFT code, PBEsol relaxation in a fixed cell for the elastic constants, 5 runs (10 atoms, 14×14×14 k-mesh, spin-polarised): from 41 s (3 steps) to 5.2 min (5 steps) on 16 vCPUs (Intel Xeon), summing to 13 min."]}}